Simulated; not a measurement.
{"formula": "PdClF2", "space_group": "P1", "property": "effective masses", "method": {"name": "r²SCAN without spin–orbit coupling or phonons, as the bare bands' conductivity masses, averaged over each edge's carriers at 300 K", "program": "The DFT code and BoltzTraP2 26.3.1"}, "notes": ["A carrier's mass is the harmonic mean over directions.", "The distance to the next band is the least at one k-point, among the states within 0.1 eV of the edge.", "The moments are held in their order, which a real crystal may have lost at 300 K. Another order, even of nearly the same energy, can halve or double a heavy mass.", "Values are capped at 50 mₑ. A heavier mass is only rough, and the interpolation's noise can make it far too light.", "The remaining notes are on the crystal's structure and ground state.", "r²SCAN can choose the wrong magnetic order, or give one to a crystal that really has none."], "caution": "Some of these results are doubtful; see the notes after them.", "structure": {"cell": {"a": 5.288, "b": 5.351, "c": 5.823, "alpha": 93.37, "beta": 115.13, "gamma": 117.94}, "sites": [["Pd", "1a", 0, 0, 0], ["Pd", "1a", 0.038, 0.5289, 0.5005], ["Cl", "1a", 0.5003, 0.4462, 0.2379], ["Cl", "1a", 0.8041, 0.2353, 0.735], ["F", "1a", 0.147, 0.905, 0.7676], ["F", "1a", 0.1492, 0.7806, 0.2391], ["F", "1a", 0.5356, 0.6351, 0.768], ["F", "1a", 0.8763, 0.1131, 0.2408]], "relaxed_in": "r²SCAN", "starting_structure": "a calculated one from the Alexandria database"}, "values": {"electron_mass_mₑ": 3.3, "electron_masses_by_direction_mₑ": {"at 5° from [011]": 1.4, "at 8° from the normal to the bc plane": 6.2, "at 8° from [01−1]": 28}, "electron_density_of_states_mass_mₑ": 5.4, "effective_density_of_conduction_states_at_300_K_per_cm3": 3.1e+20, "distance_to_the_next_conduction_band_of_its_spin_eV": 0.13, "hole_mass_mₑ": 1.1, "hole_masses_by_direction_mₑ": {"at 3° from [101]": 0.65, "at 3° from [110]": 0.85, "at 7° from [011]": "over 50"}, "hole_density_of_states_mass_mₑ": 3.3, "effective_density_of_valence_states_at_300_K_per_cm3": 1.5e+20, "distance_to_the_next_valence_band_of_its_spin_eV": 0.36}, "ground_state": {"method": "r²SCAN", "program": "dft", "energy_above_hull_meV_per_atom": 47, "magnetic_order": "antiferromagnetic"}, "notes_on_the_results": {"notes": ["Holes: 0.65 mₑ at 3° from [101], 0.85 at 3° from [110] and 51 at 7° from [011], with a harmonic mean of 1.10. Their density-of-states mass, with all bands and valleys, is 3.34 mₑ. At the edge's own wavevector, the next band of its spin lies 0.46 eV lower. Among the states within 0.1 eV of the edge, that vertical distance falls to about 0.36 eV.", "The gap of these bands, 0.47 eV, is well under HSE06's, 1.53, so their edges may be other states than the real ones, or have other shapes.", "The magnetic cell is twice as large as the crystal's primitive cell. That folds the bands, so the next band can be the same one, brought from another wavevector.", "The remaining notes are on the crystal's structure and ground state.", "The crystal's relaxation began in space group Cc with 8 atoms in the primitive cell, and didn't keep that symmetry.", "Without a U, the gap in r²SCAN of a compound with moments on an open d shell can be several times too narrow."], "on_the_method": {"known_error": "We have no test on magnets or on bands as narrow as its electrons', whose masses depend strongly on the functional, and whose real carriers often hop as small polarons."}}, "run_times": {"this_property": ["r²SCAN single point with band energies, 6 runs (16 atoms, 400 k-points, spin-polarised): from 46 s (bands at 106 k-points) to 3.1 min (bands at 320 k-points) on 16 vCPUs, summing to 12 min.", "BoltzTraP2, band interpolation and Boltzmann transport (16 atoms, 10 bands, 629 irreducible k-points): 9 s on 4 vCPUs (AMD EPYC).", "Together these used 3.3 vCPU-hours."]}}